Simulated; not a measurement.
{"formula": "La2RuPdN", "space_group": "P4/mmm", "property": "orbital make-up of the electronic states", "method": {"name": "r²SCAN, with Löwdin's projections of the states", "program": "our DFT code", "known_error": "In our tests on 61 crystals, our DFT code and VASP agreed within 0.05 eV on a centre and 1 point on a share nine times in ten, but another choice of orbitals often changes a share by 10 to 60% of itself, and typically moves a centre by 0.1 eV, or by 0.3 for an early metal's d and 0.7 for a metal's p."}, "notes": ["Our DFT code projects the states on free atoms' orbitals, made orthogonal by Löwdin's method, and our own script averages over energy, so counts and shares are approximate.", "A shell's centre is the mean energy of the middle 80% of its filled states, over all its element's atoms, and its marks are the means around their 10% and 90% points. Its count includes its share of the bonds, so a formally empty shell has one too.", "What a shell has below the lowest energy that is counted, as in the 2s bands of N, O and F, is left out, so its count can be short.", "Energies are from the Fermi level, and states are counted down to −12 eV. A shell may have gaps between its marks, so its centre is a mean and needn't be a level. Weight in a distant band can pull a mark far out, and the centre too.", "Densities of states are of both spins, and are converged to about 5%, except beside narrow peaks and in dips. Those at the Fermi level are averaged over about 0.1 eV, so beside a steep edge they take in its tail.", "The rest of the states lies in shells that aren't named, such as most elements' outer s, or in no orbital, as between the atoms. Most metals' empty p shells aren't projected on, so their neighbours' counts and shares take in part of that weight.", "The d shell of La is wide enough to take in part of the neighbours' states, so its weight in the filled states and at the Fermi level can be too high.", "The f shell of La is empty in the free atom, so its count is mixed in from other states, and its weight in the filled states and at the Fermi level depends much on the projection."], "values": {"filled_shells": {"La 5d": {"electrons_per_atom": 1.9, "centre_eV": -2.34, "lower_mark_eV": -4.5, "upper_mark_eV": -0.5}, "La 4f": {"electrons_per_atom": 0.2, "centre_eV": -2.07, "lower_mark_eV": -4.5, "upper_mark_eV": -0.4}, "Ru 4d": {"electrons_per_atom": 6.9, "centre_eV": -2.27, "lower_mark_eV": -5.4, "upper_mark_eV": -0.8}, "Pd 4d": {"electrons_per_atom": 9.3, "centre_eV": -2.84, "lower_mark_eV": -3.3, "upper_mark_eV": -1.8}, "N 2p": {"electrons_per_atom": 3.9, "centre_eV": -4.73, "lower_mark_eV": -6.7, "upper_mark_eV": -2.3}}, "states_at_the_fermi_level_per_eV_per_atom": 0.38, "mean_states_per_eV_per_atom_in_ranges_from_the_fermi_level": {"−1.5 to 0 eV": 0.59, "−0.3 to 0 eV": 0.4, "0 to 0.3 eV": 0.39, "0 to 1.5 eV": 0.75}, "shares_at_the_fermi_level_percent": {"La 5d": 39, "Ru 4d": 28, "N 2p": 7, "Pd 4d": 7, "La 4f": 5, "the rest": 14}, "states_at_the_fermi_level_per_eV_per_atom_of_its_element": {"La 5d": 0.37, "La 4f": 0.049, "Ru 4d": 0.54, "Pd 4d": 0.13, "N 2p": 0.13}}, "structure": {"cell": {"a": 5.236, "c": 3.806}, "sites": [["La", "2e", 0, 0.5, 0.5], ["Ru", "1a", 0, 0, 0], ["Pd", "1c", 0.5, 0.5, 0], ["N", "1b", 0, 0, 0.5]], "relaxed_in": "r²SCAN", "starting_structure": "a calculated one from the Alexandria database"}, "ground_state": {"method": "r²SCAN", "program": "our DFT code", "energy_above_hull_meV_per_atom": 92, "magnetic_order": "none"}, "notes_on_the_results": {"notes": ["Within 1.5 eV of the Fermi level the density of states, per eV and atom and averaged over about 0.1 eV, is highest (1.43) at +1.45 eV. Within 1.5 eV of the Fermi level it is lowest (0.38) at the Fermi level."]}, "run_times": {"this_property": ["Our DFT code, r²SCAN single point with density of states (5 atoms, 441 k-points, 2,873-point k-mesh for the density of states): 15 s on 4 vCPUs (AMD EPYC)."]}}